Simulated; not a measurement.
{"formula": "KCaInCl6", "space_group": "P-31c", "property": "effective masses", "method": {"name": "r²SCAN+rVV10 without spin–orbit coupling or phonons, as the bare bands' conductivity masses, averaged over each edge's carriers at 300 K", "program": "The DFT code and BoltzTraP2 26.3.1", "known_error": "We have no test on bands as narrow as its holes', whose masses depend strongly on the functional, and whose real carriers often hop as small polarons, while in our tests the electrons' masses of 12 semiconductors were 8% off HSE06's."}, "notes": ["A carrier's mass is the harmonic mean over directions.", "The distance to the next band is the least at one k-point, among the states within 0.1 eV of the edge.", "The remaining notes are on the crystal's structure and ground state.", "The gap of a halide in r²SCAN+rVV10 is typically 25 to 35% too narrow, by our tests."], "caution": "Some of these results are doubtful; see the notes after them.", "structure": {"cell": {"a": 6.865, "c": 12.956}, "sites": [["K", "2b", 0, 0, 0], ["Ca", "2c", "1/3", "2/3", 0.25], ["In", "2d", "2/3", "1/3", 0.25], ["Cl", "12i", 0.0219, 0.379, 0.6365]], "relaxed_in": "r²SCAN+rVV10", "starting_structure": "a calculated one from the Alexandria database"}, "values": {"electron_mass_mₑ": 1.1, "electron_masses_by_direction_mₑ": {"in the ab plane": 1.0, "along c": 1.6}, "electron_density_of_states_mass_mₑ": 1.0, "effective_density_of_conduction_states_at_300_K_per_cm3": 2.6e+19, "conduction_bottom_at": "Γ", "distance_to_the_next_conduction_band_eV": 0.06, "hole_mass_mₑ": 12, "hole_masses_by_direction_mₑ": {"in the ab plane": 25, "along c": 6.1}, "hole_density_of_states_mass_mₑ": 20, "effective_density_of_valence_states_at_300_K_per_cm3": 2.3e+21, "valence_top_at": "M", "distance_to_the_next_valence_band_eV": 0.0}, "ground_state": {"method": "r²SCAN+rVV10", "program": "dft", "energy_above_hull_meV_per_atom": 9, "magnetic_order": "none"}, "notes_on_the_results": {"notes": ["A check of the slopes at some points suggests that the interpolation makes the holes about 11% too heavy."]}, "run_times": {"this_property": ["r²SCAN+rVV10 single point with band energies, 5 runs (18 atoms, 32 k-points): from 8 s (bands at 24 k-points) to 41 s (bands at 320 k-points) on 16 vCPUs (AMD EPYC), summing to 1.9 min.", "r²SCAN+rVV10 single point with band energies (18 atoms, 32 k-points, bands at 1 k-point): 15 s on 4 vCPUs (Intel Xeon).", "BoltzTraP2, band interpolation and Boltzmann transport (18 atoms, 17 bands, 206 irreducible k-points): 8 s on 4 vCPUs (AMD EPYC).", "Together these used 32 vCPU-minutes."]}}